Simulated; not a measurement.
{"formula": "Ba2CuAmO6", "space_group": "I4/mmm", "property": "relaxed structure and formation energy", "method": {"name": "r²SCAN", "program": "dft", "known_error": "On compounds of Pa to Cm in our tests, with or without rVV10, it missed over 50 measured formation enthalpies by 0.07 to 0.08 eV per atom and 147 volumes by 2.2% on average."}, "notes": ["DFT took every step of the relaxation. No distortion of lower symmetry was looked for, except any that an order of spins or orbitals brings, so the crystal may be unstable against one.", "The values with spin–orbit coupling rest on a further run, with no atom moved and the spins started along c. All the others leave it out. With Pa to Cm we haven't tested the coupling's effect on the formation energy against measurement, and it can differ much between functionals and between programs.", "The hull is built from a list of measured and predicted phases of these elements, in the same method. Most of those were relaxed by a learned potential and then loosely by DFT, which in a few left the potential's cell as it was.", "In our tests the cohesive energies of 22 transition metals missed by 0.4 eV per atom on average, and a compound carries its elements' errors in proportion.", "In our tests the cohesive energies of Th to Cm missed by up to 1 eV per atom.", "The density takes Am's mass number as 243.", "A label such as O1 counts that element's sites, in the structure's order.", "Nearly all the compounds of Am from which the hull is built are copies of like elements' compounds, so a missing competing phase is likelier than usual.", "A partly filled 5f shell has several states in r²SCAN, and a calculation can end in one that is up to 0.1 eV per atom above the lowest, with another gap and another ranking of the magnetic orders. In our tests against measurement, r²SCAN bound trivalent americium too weakly, by about 0.8 eV for each Am atom, and tetravalent by 0.4. So it can make americium divalent where it really isn't.", "The moments on americium are the spins alone, without the orbital moment. In trivalent americium, the usual kind, the orbital moment cancels the spin, so americium may really have no moment.", "Americium has no stable isotope, so this crystal is radioactive.", "Its gap is called direct or indirect in the zone of the magnetic cell, which is twice as large as the crystal's primitive cell and folds its bands. r²SCAN puts the filled 5f levels of americium too high and the empty ones too low, so the real gap may be much wider than r²SCAN's, as it was by 1.5 to 2 eV in our tests of three dioxides.", "r²SCAN can choose the wrong magnetic order, or give one to a crystal that really has none."], "caution": "Some of these results are doubtful; see the notes after them.", "values": {"formation_energy_eV_per_atom": -2.363, "energy_above_hull_meV_per_atom": 9, "cohesive_energy_eV_per_atom": 5.09, "band_gap_eV": 0.49, "gap_is_direct": false, "least_direct_gap_eV": 0.58, "density_g_per_cm3": 7.79, "volume_Å3_per_atom": 14.44, "magnetic_order": "antiferromagnetic", "kind_of_order_is_decided_in_this_method": false, "net_moment_μB_per_formula_unit": 0.0, "formation_energy_with_spin_orbit_eV_per_atom": -2.439, "band_gap_with_spin_orbit_eV": 0.43, "dimensions_of_bonding": 3, "is_polar": false, "nearest_neighbours_Å": {"Cu–O": 1.94, "Am–O": 1.99, "Ba–O": 2.88}, "neighbours": {"Ba": "12 O (4 at 2.88 and 8 at 2.99 Å) [BaO₁₂ cuboctahedron]", "Cu": "6 O (4 at 1.94 and 2 at 2.38 Å) [CuO₆ octahedron, uneven bonds]", "Am": "6 O (2 at 1.99 and 4 at 2.12 Å) [AmO₆ octahedron]", "O1": "1 Am at 1.99 Å, 1 Cu at 2.38 Å and 4 Ba at 2.88 Å", "O2": "1 Cu at 1.94 Å, 1 Am at 2.12 Å and 4 Ba at 2.99 Å"}, "shortest_distances_of_other_pairs_Å": {"Ba–Cu": 3.61, "Ba–Am": 3.61}, "lowest_mixture_of_other_formulas": [{"formula": "Ba2AmO5", "space_group": "C2/c", "share_of_atoms": 0.4, "formation_energy_eV_per_atom": -2.741, "structure_is_by_analogy": true}, {"formula": "BaCu2O4", "space_group": "Cmmm", "share_of_atoms": 0.35, "formation_energy_eV_per_atom": -1.446, "structure_is_from": "our own calculations"}, {"formula": "BaAmO3", "space_group": "R-3c", "share_of_atoms": 0.25, "formation_energy_eV_per_atom": -3.08, "structure_is_by_analogy": true}], "energy_above_that_mixture_meV_per_atom": 9}, "structure": {"cell": {"a": 5.748, "c": 8.74}, "sites": [["Ba", "4d", 0, 0.5, 0.25], ["Cu", "2a", 0, 0, 0], ["Am", "2b", 0, 0, 0.5], ["O", "4e", 0, 0, 0.2726], ["O", "8h", 0.239, 0.239, 0]], "relaxed_in": "r²SCAN", "before_relaxation": {"source": "a guess, made by putting other elements into another crystal's structure, with its cell estimated from like compounds, by learned potentials and a fit to DFT's volumes", "left_out_as_compressed": true, "compared_with": "the relaxed cell, which is over 3% larger"}}, "notes_on_the_results": {"notes": ["The crystal's relaxation began in space group I4/m with 10 atoms in the primitive cell, and ended within 0.03 Å of the higher symmetry of space group I4/mmm.", "Through its 12 O, Ba shares faces with 6 Ba, 4 Cu and 4 Am, and corners with 12 Ba. Through its 6 O, Cu shares faces with 8 Ba, and corners with 6 Am. Through its 6 O, Am shares faces with 8 Ba, and corners with 6 Cu.", "The formation energy is relative to bcc Ba, fcc Cu, distorted double hcp Am (antiferromagnetic in r²SCAN, unlike the real metal) and O₂ molecules.", "Another structure of this formula, one built by analogy with a form of Ba₂CuUO₆, in space group I4/m, is level with the crystal, and has nearly the same volume.", "The relaxed crystal is itself among the listed phases, one built by analogy with a form of Ba₂CuUO₆.", "The magnetic order is undecided, since a last start reached a state below the one that is given, and no other orders were tried there.", "The starting structure's symmetry leaves electrons in a partly filled degenerate level, so strains that split it were tried too, and led to this state.", "Relaxed from the opposed order's symmetrised structure, with the net moment held at 6 μB in the primitive cell, the crystal reaches a state with parallel spins that lies 13.7 meV per Cu or Am atom below the state that is given, with a gap of about 0.2 eV.", "A distortion to a lower symmetry strains the crystal by up to 0.6% and shifts atoms by up to 0.02 Å, which is averaged out in the structure that is given. Before that averaging, Am has 6 O (2 at 1.99, 2 at 2.09 and 2 at 2.16 Å).", "Spin–orbit coupling changes the gap by at most a third, and on average narrows the direct gaps by under a third of the least one, so the bands are taken not to be inverted by it."]}, "run_times": {"relaxation_and_ground_state": ["r²SCAN single point, 15 runs (10 atoms, spin-polarised): from 15 s (4×4×4 k-mesh) to 57 s (5×5×5 k-mesh, light settings) on 4 vCPUs (Intel Xeon), summing to 10 min.", "r²SCAN single point, 28 runs (spin-polarised): from 8 s (10 atoms, 4×4×4 k-mesh) to 4.5 min (20 atoms, 108 k-points, light settings) on 16 vCPUs, summing to 25 min.", "r²SCAN relaxation, 8 runs (spin-polarised): from 19 s (10 atoms, 576 k-points, 2 steps) to 4.6 min (20 atoms, 72 k-points, 25 steps) on 16 vCPUs, summing to 16 min.", "r²SCAN single point with band energies, 3 runs (20 atoms, spin-polarised): from 33 s (150 k-points, bands at 43 k-points) to 1.7 min (150 k-points, bands at 161 k-points) on 16 vCPUs, summing to 2.8 min.", "r²SCAN+SOC single point with band energies, 2 runs (20 atoms, 36 k-points): 3.2 min (bands at 15 k-points) and 22 min (with a search for the band edges over many further k-points) on 16 vCPUs (Intel Xeon).", "Together these used 19 vCPU-hours."]}}